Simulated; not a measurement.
{"formula": "GaSb", "space_group": "F-43m", "property": "point defect", "of": {"defect": "Sb vacancy"}, "method": {"name": "HSE06 supercell at one k-point, with the atoms relaxed from where r²SCAN+rVV10 left them after a search in PBEsol, and corrected for its size, with r²SCAN+rVV10's changes of energy in a larger supercell of 128 atoms", "program": "VASP 6.6.1, with our DFT code for the band gap and the permittivities, our DFT code for the step to the valence-band top, and pydefect 0.10.1 for the correction", "known_error": "Seven anion vacancies' levels were 0.5 eV from measured ones on average; those tests had no larger supercell and no relaxation in the hybrid. Any check of this hybrid's levels against measurement, here or in the notes, used r²SCAN's step from the supercell's highest filled level to the valence-band top. None was repeated with the hybrid's own step, which is used here. That step is calculated in our DFT code, and is taken to be the same in VASP."}, "notes": ["Charges from +3 to −3 were calculated, in a supercell of 54 atoms whose images lie 12.9 Å apart. There, at one mean-value k-point, away from Γ, VASP relaxed 19 defect structures with PBEsol, and then, with r²SCAN+rVV10, the best at each charge that the defect held. A relaxation stops, often at its first step in the second functional, once it is predicted to gain under 4 meV more in the first or 8 meV in the second, and that gain is counted. One that runs out of steps may have up to 50 meV left. The size correction (after Kumagai and Oba) uses a static permittivity of 16.2. Across a direct gap of only 0.52 eV that permittivity may be too large, and so the correction too small.", "The remaining notes are on the crystal's structure and ground state.", "Without spin–orbit coupling, a narrow gap in r²SCAN+rVV10 of a compound of Sb, Te, Hg or Tl can be too wide as well as too narrow.", "With spin–orbit coupling a gap in r²SCAN+rVV10 is usually too narrow, so it needn't be nearer the real one than the gap without."], "caution": "Some of these results are doubtful; see the notes after them.", "values": {"host_band_gap_eV": 0.87, "stable_charges": [1, -1, -2, -3], "further_charges_may_be_stable": true, "transition_levels": [{"charges": "+1/-1", "above_valence_band_eV": 0.44, "below_conduction_band_eV": 0.43}, {"charges": "-1/-2", "above_valence_band_eV": null, "below_conduction_band_eV": null}, {"charges": "-2/-3", "above_valence_band_eV": null, "below_conduction_band_eV": null}]}, "structure": {"cell": {"a": 6.104}, "sites": [["Ga", "4a", 0, 0, 0], ["Sb", "4c", 0.25, 0.25, 0.25]], "relaxed_in": "r²SCAN+rVV10", "starting_structure": "a calculated one from the Materials Project"}, "ground_state": {"method": "r²SCAN+rVV10", "program": "our DFT code", "energy_above_hull_meV_per_atom": 0, "magnetic_order": "none"}, "notes_on_the_results": {"notes": ["VASP then relaxed the perfect cell and four of the defect's structures in HSE06, on the same lattice but without dispersion forces. The perfect cell's atoms hardly moved. The valence-band top is the perfect cell's highest level, moved by HSE06's own step from its k-point to the true top, and the gap of 0.9 eV is HSE06's by our DFT code. These values leave out spin–orbit coupling, which narrows the ground state's gap by 0.22 eV. The step from the perfect cell's highest filled level to the valence-band top is 0.20 eV, by two HSE06 runs in our DFT code on r²SCAN+rVV10's structures: the perfect supercell at its one k-point, and the crystal's own cell on a k-mesh. Having only one k-point shifts that level, usually downwards through the exact exchange, and counting the step from it cancels that error.", "A carrier that is widely spread in r²SCAN isn't shown to be localised in the hybrid. In so small a cell its exchange with itself and the size correction then make its level too deep, so that isn't settled. In our tests such acceptors came out 0.15 to 0.35 eV deeper than measured.", "With r²SCAN+rVV10, VASP also relaxed the states that are stable or nearly so in a larger supercell, of 128 atoms whose images lie 17.3 Å apart, and corrected them likewise. That changed their energies by +0.08 eV at +1, +0.43 eV at −1, +0.19 eV at −2 and +0.16 eV at −3. HSE06 wasn't run in that cell, and its energies at those charges are given the same changes. A still larger cell might move a level by up to as much again, either way.", "As the Fermi level rises through the gap, the defect's charge goes from +1 to −1, then −2, then −3. (+1/−1) lies 0.44 eV above the valence-band top and 0.43 eV below the conduction-band bottom. It takes more than one electron at once (negative U), and there the charge 0 lies 0.43 eV higher by a hydrogen-like estimate. (−1/−2) isn't settled, and came out 0.67 eV above the valence-band top and 0.21 eV below the conduction-band bottom. (−2/−3) isn't settled, and came out 0.75 eV above the valence-band top and 0.12 eV below the conduction-band bottom.", "Counting from the valence-band top, the study from r²SCAN+rVV10's energies, in the same gap, has (+1/−1) at 0.26 eV; (−1/−2) at 0.66 eV; (−2/−3) at 0.74 eV.", "At a charge of +1, its 4 nearest Ga (at first 2.64 Å away) move by up to 0.5 Å outwards and 0.3 Å inwards. At a charge of −1, its 4 nearest Ga (at first 2.64 Å away) move by up to 0.3 Å outwards and 0.8 Å inwards. At a charge of −2, with one unpaired electron and 34% of the atoms' spin on two Ga, its 4 nearest Ga (at first 2.64 Å away) move by 0.1 to 0.9 Å inwards. At a charge of −3, its 4 nearest Ga (at first 2.64 Å away) move by 0.6 to 0.8 Å inwards.", "The defect's own relaxation in HSE06 gained 0.02 eV at +1, 0.03 eV at −1, 0.15 eV at −2 and 0.11 eV at −3.", "No figures are given for its capture of a hole at a charge of −2, since the larger supercell changed the energies of the two charges very unequally, but the atoms' relaxation between them was calculated only in the smaller one.", "That near the conduction-band bottom, and at so high a charge, (−1/−2) and (−2/−3) may not lie in the gap at all, given the error of the correction for the cell's size.", "The study in r²SCAN has these doubts, which the hybrid hasn't tested. With the Fermi level at the conduction-band bottom, Ga on Sb's site and a distant vacancy of Ga together cost 1.6 eV less, so there this vacancy may turn into such a pair."]}, "run_times": {"this_property": ["Our DFT code, r²SCAN single point, 2 runs (2 atoms): 3 s (6×6×6 k-mesh) and 4 s (9×9×9 k-mesh) on 4 vCPUs (AMD EPYC).", "Our DFT code, r²SCAN single point with band energies, 3 runs (2 atoms, 7×7×7 k-mesh): from 3 s (bands at 9 k-points) to 5 s (bands at 83 k-points) on 4 vCPUs (AMD EPYC), summing to 12 s.", "Our DFT code, HSE06 single point with band energies (2 atoms, 7×7×7 k-mesh, bands at 3 k-points): 19 s on 16 vCPUs (AMD EPYC).", "Our DFT code, r²SCAN DFPT Γ-point phonons, permittivity and Born charges with their ground state (2 atoms, 9×9×9 k-mesh, 9×9×9 k-mesh for the density and further k-points of its own for the field's response): 13 s on 4 vCPUs (AMD EPYC).", "pydefect, finite-size charge corrections, 30 runs: 2 to 4 s each on 4 vCPUs (AMD EPYC), summing to 77 s.", "Our DFT code, HSE06 single point of the perfect supercell for the step to the valence-band top (54 atoms, 1 k-point): 91 s on 16 vCPUs (Intel Xeon).", "Our DFT code, HSE06 single point with band edges for the step to the valence-band top (2 atoms, 392 k-points): 33 s on 16 vCPUs (Intel Xeon).", "Its runs, timed or not, include those on the perfect crystal, and the semilocal search for the defect's structures."]}}